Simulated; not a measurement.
{"formula": "UHSBr", "space_group": "R3m", "property": "band gap", "method": {"name": "HSE06, without phonons or spin–orbit coupling", "program": "dft", "known_error": "We have no test on such magnets, and in our tests on four magnetic dioxides of actinides HSE06 missed the measured gap by 0.3 eV on average."}, "notes": ["The least direct gap is taken within one spin.", "HSE06's band edges were sought on its k-mesh, at points where the ground state's bands lie at or near their edges, and where its own levels pointed to a narrower gap. So a place that symmetry doesn't fix is usually taken from those bands, and is only rough.", "HSE06 with spin–orbit coupling isn't set up here for magnets.", "Spin–orbit coupling, which is left out, splits a partly filled f shell, and may change this gap markedly.", "Coordinates of k are in the reciprocal axes of the conventional cell.", "The remaining notes are on the crystal's structure and ground state.", "A partly filled 5f shell has several states in r²SCAN, and a calculation can end in one that is up to 0.1 eV per atom above the lowest, with another gap and another ranking of the magnetic orders.", "The ground state's moments on uranium are the spins alone, without the orbital moments that spin–orbit coupling brings. The real moments on uranium, and their order, may be quite different, or they may vanish.", "r²SCAN puts the filled 5f levels of uranium too high and the empty ones too low, so the real gap may be much wider than r²SCAN's.", "The ground state's two gaps alone don't show whether spin–orbit coupling has inverted the bands.", "r²SCAN+rVV10 can choose the wrong magnetic order, or give one to a crystal that really has none."], "caution": "Some of these results are doubtful; see the notes after them.", "values": {"band_gap_eV": 2.28, "gap_type": "indirect", "valence_top_at": "Γ", "conduction_bottom_at": "near k = (0.33, 0.33, 0)", "least_direct_gap_eV": 2.7, "least_direct_gap_at": "near k = (0, 0.17, 0.33)", "band_gap_with_spin_orbit_eV": null}, "structure": {"cell": {"a": 3.817, "c": 19.953}, "sites": [["U", "3a", 0, 0, 0], ["H", "3a", 0, 0, 0.3406], ["S", "3a", 0, 0, 0.5876], ["Br", "3a", 0, 0, 0.7671]], "relaxed_in": "r²SCAN+rVV10", "starting_structure": "a calculated one from the Alexandria database"}, "ground_state": {"method": "r²SCAN+rVV10", "program": "dft", "energy_above_hull_meV_per_atom": 95, "band_gap_eV": 0.25, "band_gap_with_spin_orbit_eV": 0.14, "magnetic_order": "ferromagnetic"}, "notes_on_the_results": {"notes": ["Both edges belong to the majority spin.", "HSE06's state is the lower of two that were found with the d or f orbitals filled differently, by 38 meV per atom."]}, "run_times": {"this_property": ["HSE06 single point with band energies, 2 runs (4 atoms, 108 k-points, bands at 3 k-points, spin-polarised): 33 to 56 s each on 16 vCPUs (Intel Xeon).", "PBEsol+U single point, 4 runs (4 atoms, 32 k-points, spin-polarised): 7 to 32 s each on 4 vCPUs (Intel Xeon), summing to 56 s.", "PBEsol+U search for the lowest filling of the orbitals (4 atoms, 32 k-points, spin-polarised, light settings): 77 s on 4 vCPUs (Intel Xeon).", "Together these used 33 vCPU-minutes."]}}